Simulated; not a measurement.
{"step": "MoH2Cp2* → MoHCp2* + H*", "abbreviations": {"Cp": "cyclopentadienyl, C5H5"}, "face": "tetragonal MoSi₂(110)", "about": "Part of a network of reactions for the thermal atomic layer deposition of MoSi2 on itself. The slab was cut from the crystal at rev-vdW-DF2's lattice (a = 3.215, c = 7.867 Å), and is 6.8 Å thick, with its lowest 50% of atoms held and Mo and Si outermost. In rev-vdW-DF2 its surface energy is 8% above that of the lowest face that was tried, (112), at chemical potentials midway between those of the film's equilibria with its two neighbouring solids. In rev-vdW-DF2's tests of this slab with Cl, CO and an adatom, a finer k-mesh than the energies' moved an energy of adsorption by up to 0.005 eV (0.2%), a wider cell (where the site was the same) by 0.007 eV (0.3%), and more held layers by 0.04 eV (2.1%), where the percentages are of those energies' mean size. The film is taken to be this form of the crystal, though it may grow in another, or be amorphous.", "method": "Plane-wave PAW DFT in our DFT code. rev-vdW-DF2 made the structures and vibrations, from starts that learned potentials proposed, and r²SCAN+rVV10, optB88-vdW and RPBE are single points on those structures. optB88-vdW is close kin to rev-vdW-DF2, so their agreement shows little, and RPBE has no dispersion, so it binds large fragments too weakly. A star marks what is adsorbed. Each fragment is alone in its cell on a clean face, where a film that grows is crowded and rough. Energies are electronic, with no zero-point energy unless they say so. The slab is Mo36Si72, with its lowest 54 atoms held, in a cell of 1.61 nm² by 25 Å, with a dipole correction. Its k-mesh is 2×2 shifted for structures and 3×3 shifted for energies, which are extrapolated from a Gaussian smearing of 0.2 eV. Each energy had a search for lower electronic states. rev-vdW-DF2's also tested for a magnet, and the other methods have spin only where it found one. Wavenumbers are with the slab held still, so by the reduced mass the stretch of a bond to one of its atoms is too low, by up to about half where that atom is much the lighter. Reactants and products are each at their lowest found, and apart, from runs that aren't among those timed here. For a metal complex that any cycle doses, a whole silane, H2, O2, O3 and N2O, that is only among the forms in which it lands from the gas. Free molecules and solids were relaxed in rev-vdW-DF2 too, in cells and meshes of their own, and each method has one cutoff for them and the slab. Atoms count as bonded within 1.22 times the sum of their covalent radii plus 0.1 Å, and hollows of different stacking aren't told apart.", "search": "The learned potential PET-MAD began 18 scans and 40 guesses with the bonds half made, and refined the lowest, which it also tried at 24 other places. Another learned potential climbed from 32 copies of the lowest tops. DFT tried 3 of the lowest paths, and a lower one may exist. Moves between sites and conformers are taken to be faster than the step. One calculator jumped between all these structures, which is the likely cause of any warning on its trajectory's energy.", "known_errors": ["Against 15 barriers of small molecules on Ru, Rh, Ir and NiAl, derived from measurements (three are those of functionals that match molecular beams, one of them RPBE), the mean absolute error was 0.41 eV (46% of the mean size) in rev-vdW-DF2, 0.50 (55%) in r²SCAN+rVV10, 0.35 (39%) in optB88-vdW and 0.16 (18%) in RPBE. On average rev-vdW-DF2 put the 7 from the gas 0.56 eV (77%) too low, the 5 splittings on the surface 0.29 eV (31%) too low and the 3 recombinations 0.28 eV (22%) too high. In rev-vdW-DF2, 29 differences between them of over 0.2 eV (0.87 on average) were 58% off, and 86% had the right sign. So rev-vdW-DF2 missed our pass mark (0.2 eV and 25%, with differences under 50% off and 85% right in sign). RPBE met it. Trends between faces are barely tested. No measured case had a halogen, a precursor or a large ligand, or was on Mo or a silicide.", "In all 26 whole reactions that were checked against tabulated enthalpies (of metal halides, carbonyls and RuO₄), all four methods put the way from the gaseous precursor to the film too far uphill, by a mean 1.6 to 1.9 eV a molecule (47% to 57% of the mean size). Their spread doesn't show this error, and how it's shared among the steps is unknown.", "A random 162 steps were searched again on PET-MAD alone, about three times as hard and from another seed. In rev-vdW-DF2 its top was over 0.1 eV lower (about 14% of a typical barrier) in 24, and that much higher in 11. Only 10 of the lower ones were converged saddles that lead to the products, and those were at most 0.5 eV lower.", "As a test of the program alone, VASP made r²SCAN+rVV10 single points on the same structures for 1099 steps of smaller fragments without spin. Its barriers differed from our DFT code's by a mean 0.004 eV (0.6% of their mean size), and by at most 0.03."], "outcome": "The top is a saddle that was converged on DFT's forces, with a negative curvature along its mode. DFT relaxations from its two sides gave the structures before and after it. Those could stop at 0.05 eV/Å, so either may be a shelf and no true minimum.", "top_above_the_reactants_eV": {"rev-vdW-DF2": 0.34, "r²SCAN+rVV10": 0.37, "optB88-vdW": 0.34, "RPBE": 0.33, "range": "0.04 eV, 12% of their mean size (0.03 eV without RPBE)"}, "top_above_the_free_molecule_eV": {"rev-vdW-DF2": -2.48, "r²SCAN+rVV10": -2.47, "optB88-vdW": -2.5, "RPBE": -0.46, "range": "2.04 eV, 103% of their mean size (0.03 eV without RPBE)", "signs": "agree"}, "reaction_energy_eV": {"rev-vdW-DF2": 0.33, "r²SCAN+rVV10": 0.35, "optB88-vdW": 0.32, "RPBE": 0.31, "range": "0.04 eV, 12% of their mean size (0.03 eV without RPBE)", "signs": "agree"}, "rates": {"about": "By transition-state theory, at kT/h over the highest in free energy of the top and the two sides, with no tunnelling, diffusion or count of equivalent paths. Where two fragments meet, a constant is per site, and is to be multiplied by both coverages. The adsorbate's atoms vibrate harmonically on a rigid slab, with imaginary modes and those under 50 cm⁻¹ raised to that, which understates the entropy of what is loosely bound.", "°C": [200, 300, 400], "forward": {"rev-vdW-DF2_zero_point_change_to_the_top_eV": -0.04, "rev-vdW-DF2_prefactor_over_the_top_at_300_°C_per_s": "7.7e+12", "log10_rate_constant_per_s": {"rev-vdW-DF2": [9.6, 10.3, 10.7], "r²SCAN+rVV10": [9.3, 10.0, 10.5], "optB88-vdW": [9.7, 10.3, 10.7], "RPBE": [9.7, 10.3, 10.8], "range": [0.4, 0.3, 0.3], "range_without_RPBE": [0.4, 0.3, 0.2]}}, "backward": {"rev-vdW-DF2_zero_point_change_to_the_top_eV": -0.01, "rev-vdW-DF2_prefactor_over_the_top_at_300_°C_per_s": "3.9e+12", "log10_rate_constant_per_s": {"rev-vdW-DF2": [12.5, 12.5, 12.6], "r²SCAN+rVV10": [12.4, 12.5, 12.5], "optB88-vdW": [12.5, 12.5, 12.6], "RPBE": [12.3, 12.4, 12.4], "range": [0.2, 0.1, 0.2], "range_without_RPBE": [0.1, 0.0, 0.1]}}, "from_the_gas": {"about": "Of an ideal gas that is trapped at every collision, and then either leaves or takes this step, on 15 sites a nm².", "collisions_per_site_and_s_at_10_Pa": [5300.0, 4900.0, 4500.0], "log10_chance_per_collision": {"rev-vdW-DF2": [0.0, 0.0, 0.0], "r²SCAN+rVV10": [0.0, 0.0, 0.0], "optB88-vdW": [0.0, 0.0, 0.0], "RPBE": [-0.1, -0.3, -0.6], "range": [0.1, 0.3, 0.6], "range_without_RPBE": [0.0, 0.0, 0.0]}}}, "in_rev-vdW-DF2": {"apart": {"MoH2Cp2*": "Mo to 2 Mo and 2 Si; C to 1 Mo (×2); H to 1 Mo (×2)", "MoHCp2*": "Mo to 1 Mo and 2 Si; C to 1 Mo (×2); H to 1 Mo", "H*": "H to 1 Mo"}, "along_the_path": {"before": {"eV_against_the_top_on_the_structures_mesh": -0.35, "parting_Mo1–H23_Å": 1.86, "bonded": "Mo to 2 Mo and 2 Si; C to 1 Mo (×2); H to 1 Mo (×2)"}, "top": {"eV_against_the_top_on_the_structures_mesh": 0.0, "parting_Mo1–H23_Å": 2.9, "bonded": "Mo to 2 Mo and 2 Si; C to 1 Mo (×2); H to 1 Mo (×2)"}, "after": {"eV_against_the_top_on_the_structures_mesh": -0.01, "parting_Mo1–H23_Å": 3.36, "bonded": "Mo to 1 Mo and 2 Si; C to 1 Mo (×2); H to 1 Mo (×2)"}}, "at_the_top": {"bonds_to_the_slab_Å": {"Mo1–Si(s)": [2.46, 2.54], "Mo1–Mo(s)": [2.8, 3.4], "C14–Mo(s)": [2.5], "C16–Mo(s)": [2.51], "H22–Mo(s)": [1.92], "H23–Mo(s)": [1.77]}, "own_bonds_Å": {"Mo1–C2": 2.33, "Mo1–C4": 2.38, "C2–C4": 1.43, "Mo1–C6": 2.4, "C4–C6": 1.42, "Mo1–C8": 2.37, "C6–C8": 1.43, "Mo1–C10": 2.33, "C2–C10": 1.44, "C8–C10": 1.43, "Mo1–C12": 2.29, "C12–C14": 1.51, "C14–C16": 1.41, "C16–C18": 1.46, "C12–C20": 1.48, "C18–C20": 1.36, "Mo1–H22": 1.8}, "bader_charge_e": -0.64, "bader_charges_e": {"Mo1": 0.92, "C2": -0.13, "C4": -0.11, "C6": -0.12, "C8": -0.13, "C10": -0.13, "C12": -0.24, "C14": -0.15, "C16": -0.15, "C18": -0.07, "C20": -0.05}, "work_function_eV": {"clean": 4.45, "with_it": 4.0}, "d_band_centre_of_the_bonded_atoms_when_clean_eV": -0.11, "largest_move_of_a_slab_atom_Å": 0.13, "wavenumbers_cm-1": "193i 58 71 75 82 121 134 149 189 197 204 257 264 315 325 333 364 544 559 570 576 585 711 753 772 773 789 794 797 814 818 826 863 878 889 893 962 973 985 992 1016 1028 1047 1053 1092 1106 1165 1176 1232 1249 1339 1342 1350 1361 1401 1413 1435 1493 1651 2922 3004 3067 3094 3097 3117 3130 3136 3147 3158", "structure_Å": "Mo1 0.00 0.00 2.09; C2 -0.12 1.09 4.14; H3 0.78 1.49 4.61; C4 -0.69 -0.19 4.36; H5 -0.28 -0.97 5.00; C6 -1.86 -0.31 3.58; H7 -2.52 -1.17 3.51; C8 -2.03 0.93 2.87; H9 -2.91 1.19 2.28; C10 -0.96 1.80 3.22; H11 -0.84 2.82 2.88; C12 1.63 -1.42 2.87; H13 1.74 -0.80 3.78; C14 3.02 -1.62 2.33; H15 3.78 -0.85 2.46; C16 3.33 -3.00 2.39; H17 4.34 -3.40 2.50; C18 2.14 -3.70 2.87; H19 2.07 -4.78 2.99; C20 1.17 -2.79 3.17; H21 0.17 -3.04 3.53; H22 1.38 1.14 1.86; H23 -1.53 -2.44 1.71; Si(s) 1.06 -1.13 0.07; Si(s) -1.30 0.22 0.01; Mo(s) 1.07 1.54 0.01; Mo(s) -1.22 -2.37 -0.03; Mo(s) 3.34 -2.36 -0.05"}}, "notes": ["Whatever has over nine atoms other than H is in a wider cell than the rest. Each energy is taken against its own cell's clean slab."], "run_times": ["a search for a fragment's poses with the learned potential PET-MAD (131 atoms): 2,233 s on 16 vCPUs (AMD EPYC).", "a search for a step's saddles with the learned potential PET-MAD (131 atoms): 3,254 s on 16 vCPUs (Intel Xeon).", "rev-vdW-DF2 search for a saddle and its ends in our DFT code, with the learned potential PET-MAD choosing the steps, 2 runs (131 atoms): 569 to 6,746 s each on 16 vCPUs (AMD EPYC, Intel Xeon).", "rev-vdW-DF2 relaxation of a slab in our DFT code (108 atoms): 53 s on 16 vCPUs (Intel Xeon).", "rev-vdW-DF2 single point on a slab in our DFT code, with a search for lower electronic states, 3 runs (108 to 131 atoms): 39 to 999 s each on 16 vCPUs (AMD EPYC, Intel Xeon).", "r²SCAN+rVV10 single point on a slab in our DFT code, with a search for lower electronic states, 2 runs (108 to 131 atoms): 499 to 594 s each on 16 vCPUs (Intel Xeon).", "optB88-vdW single point on a slab in our DFT code, with a search for lower electronic states, 2 runs (108 to 131 atoms): 76 to 149 s each on 16 vCPUs (AMD EPYC, Intel Xeon).", "RPBE single point on a slab in our DFT code, with a search for lower electronic states, 2 runs (108 to 131 atoms): 95 to 127 s each on 16 vCPUs (Intel Xeon).", "searches for saddles and their ends with a learned potential, and not DFT (131 atoms): 19 s on one shared H100.", "rev-vdW-DF2 force constants of an adsorbate by finite differences in our DFT code, 4 runs (131 atoms): 629 to 2,543 s each on 16 vCPUs (AMD EPYC, Intel Xeon)."]}